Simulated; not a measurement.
{"formula": "La3Ir2PdSn3", "space_group": "P-62m", "property": "Mössbauer parameters", "of": {"nucleus": "119Sn"}, "method": {"name": "r²SCAN", "program": "dft", "known_error": "In our tests its isomer shifts missed 27 measured ones by 0.12 mm/s on average, and its splittings were typically a quarter off, and too large for tin(II)."}, "notes": ["The parameters are for atoms at rest. Velocities are for the γ ray of 23.87 keV. The splitting has the sign of eQVzz, for the excited level's tabulated quadrupole moment Q of −132 mb (Stone, IAEA, INDC(NDS)-0833, 2021).", "The isomer shift is against CaSnO₃ or SnO₂, from the density at the nucleus by a straight line that is fitted to the measured shifts of 27 sites. How well it ranks similar crystals hasn't been tested.", "Spin–orbit coupling is left out, which can move the gradients at and beside Ir and Sn. In our tests it moved some heavy elements' by next to nothing, and Bi's in Bi₂Se₃ by over half."], "values": {"sites": {"Sn": {"isomer_shift_mm_per_s": 1.84, "quadrupole_splitting_mm_per_s": -0.83, "Vzz_1e21_V_per_m2": 9.95, "asymmetry": 0.08, "Vzz_axis": "at right angles to c"}}}, "structure": {"cell": {"a": 7.569, "c": 4.23}, "sites": [["La", "3f", 0.4194, 0, 0], ["Ir", "2d", "1/3", "2/3", 0.5], ["Pd", "1a", 0, 0, 0], ["Sn", "3g", 0.7493, 0, 0.5]], "relaxed_in": "r²SCAN", "starting_structure": "a calculated one from the Open Quantum Materials Database"}, "ground_state": {"method": "r²SCAN", "program": "dft", "energy_above_hull_meV_per_atom": 25, "magnetic_order": "none"}, "notes_on_the_results": {"notes": ["By Löwdin's projections, Sn's valence shell holds 1.37 s and 2.80 p electrons, of which the p orbital along the axis of Vzz holds 0.84 electrons, and the two across it 0.98 each on average. These counts move charge from anions to cations, so they compare only between sites with like neighbours, and to about 0.03 electron. In our tests an imbalance of under 0.2 electron followed the gradient poorly. In a few test crystals an s electron was worth about +3.6 mm/s of shift, and a p electron −0.4."]}, "run_times": {"this_property": ["r²SCAN single point with electric field gradients (9 atoms, 2,299 k-points): 25 s on 16 vCPUs (AMD EPYC).", "r²SCAN single point with electric field gradients (9 atoms, 1,215 k-points): 56 s on 4 vCPUs (AMD EPYC).", "r²SCAN single point (9 atoms, 588 k-points): 51 s on 4 vCPUs (AMD EPYC).", "Together these used 14 vCPU-minutes."]}}